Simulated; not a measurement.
{"formula": "C5H7Br2ClN2O", "space_group": "P2_1/c", "property": "Bader charges", "method": {"name": "r²SCAN+rVV10, with Bader's analysis of the density", "program": "our DFT code", "known_error": "In our tests on over 100 crystals, our DFT code's and VASP's mean charges of an element differed by 0.01 e in the median, and by about 0.3 e at most, in perchlorates, where our DFT code's match a calculation with all the electrons."}, "notes": ["Sites are numbered by element in the order of the structure's list, and are given only where an element's atoms differ by 0.05 e or more.", "A Bader charge is not an oxidation state: in a salt it's usually smaller, and in an alloy it also counts how the atoms share the space.", "Our own script averages the atoms' charges, and gives any maximum of the density on a bond between two like atoms of a non-metal or metalloid to those atoms.", "The remaining notes are on the crystal's structure and ground state.", "In a crystal of molecules, the gap in r²SCAN+rVV10 was typically 35 to 45% narrower than by G₀W₀ in our tests."], "values": {"mean_charges_e": {"C": 0.33, "H": 0.43, "O": -1.24, "N": -1.34, "Br": -0.01, "Cl": -0.75}, "charges_of_unlike_sites_e": {"C1": 0.06, "C2": 1.19, "C3": -0.04, "C4": -0.04, "C5": 0.51, "H1": 0.16, "H2": 0.47, "H3": 0.5, "H4": 0.53, "H5": 0.16, "H6": 0.6, "H7": 0.6}, "mean_basin_volumes_Å3": {"C": 9.4, "H": 3.4, "O": 19.5, "N": 16.0, "Br": 34.3, "Cl": 34.0}}, "structure": {"cell": {"a": 6.55, "b": 16.894, "c": 8.171, "beta": 94.68}, "sites": [["C", "4e", 0.0205, 0.0219, 0.2333], ["C", "4e", 0.0593, 0.1642, 0.2625], ["C", "4e", 0.1241, 0.0902, 0.2035], ["C", "4e", 0.1512, 0.5254, 0.1749], ["C", "4e", 0.2139, 0.5966, 0.1179], ["H", "4e", 0.0724, 0.5343, 0.6872], ["H", "4e", 0.0867, 0.2172, 0.7857], ["H", "4e", 0.1595, 0.7171, 0.1117], ["H", "4e", 0.2779, 0.2391, 0.1781], ["H", "4e", 0.3447, 0.6054, 0.0473], ["H", "4e", 0.4208, 0.7396, 0.4619], ["H", "4e", 0.4005, 0.7021, 0.8139], ["O", "4e", 0.4914, 0.7175, 0.9098], ["N", "4e", 0.1081, 0.6626, 0.1504], ["N", "4e", 0.148, 0.2334, 0.2388], ["Br", "4e", 0.2944, 0.0676, 0.6294], ["Br", "4e", 0.3543, 0.0885, 0.0813], ["Cl", "4e", 0.2216, 0.6623, 0.5986]], "relaxed_in": "r²SCAN+rVV10", "starting_structure": "a measured one from the Crystallography Open Database"}, "ground_state": {"method": "r²SCAN+rVV10", "program": "our DFT code", "energy_above_hull_meV_per_atom": 204, "magnetic_order": "none"}, "notes_on_the_results": {"notes": ["The remaining notes are on the crystal's structure and ground state.", "Its volume ends 5% smaller than in the measured structure from which it began. The calculation leaves out thermal and zero-point expansion."]}, "run_times": {"this_property": ["Our DFT code, r²SCAN+rVV10 single point with Bader charges (72 atoms, 48 k-points): 43 s on 16 vCPUs (Intel Xeon)."]}}